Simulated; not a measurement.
{"formula": "CdIn2NpCl8", "space_group": "P2/m", "property": "electric field gradients and quadrupole couplings", "method": {"name": "r²SCAN+U (U = 1 eV on Np)", "program": "dft", "known_error": "In our tests on 74 crystals, none a known magnet or with a U, 83 quadrupole couplings lay typically 10% from the measured ones, but small ones can be far off, and in four salts with nearly degenerate d orbitals Fe's Mössbauer splittings were mostly 1.6 to 3 times too large."}, "notes": ["The gradients are for atoms at rest. Vzz is the tensor's principal value of largest size. A coupling is the size of eQVzz/h, for the isotope's tabulated quadrupole moment Q (Stone, IAEA, INDC(NDS)-0833, 2021). A site's number counts its element's sites in the structure's order.", "Spin–orbit coupling is left out, which can move the gradients at and beside In and Np. In our tests it moved some heavy elements' by next to nothing, and Bi's in Bi₂Se₃ by over half.", "The gradients are those of the magnetic state, whose order, uneven filling of the orbitals or slight distortion can give a site a gradient or an asymmetry that the structure's symmetry forbids. Where it makes a site's atoms differ, the largest is given. An NQR line leaves out the hyperfine field of that order, which would split it.", "The remaining notes are on the crystal's structure and ground state.", "The ground state's moments on neptunium are the spins alone, without the orbital moments that spin–orbit coupling brings. The real moments on neptunium, and their order, may be quite different, or they may vanish.", "r²SCAN+U can choose the wrong magnetic order, or give one to a crystal that really has none."], "caution": "Some of these results are doubtful; see the notes after them.", "values": {"sites": {"Cd": {"Vzz_1e21_V_per_m2": -17.7, "asymmetry": 0.25}, "In": {"Vzz_1e21_V_per_m2": 2.94, "asymmetry": 0.97, "isotope": "115In", "quadrupole_coupling_size_MHz": 54.9, "highest_NQR_line_MHz": 8.41}, "Np": {"Vzz_1e21_V_per_m2": null}, "Cl1": {"Vzz_1e21_V_per_m2": 14.1, "asymmetry": 0.18, "Vzz_axis": "towards a neighbouring Cd", "isotope": "35Cl", "quadrupole_coupling_size_MHz": 27.9, "highest_NQR_line_MHz": 14.0}, "Cl2": {"Vzz_1e21_V_per_m2": 6.33, "asymmetry": 0.45, "Vzz_axis": "towards a neighbouring Np", "isotope": "35Cl", "quadrupole_coupling_size_MHz": 12.5, "highest_NQR_line_MHz": 6.46}, "Cl3": {"Vzz_1e21_V_per_m2": -6.45, "asymmetry": 0.37, "Vzz_axis": "at 85° to its shortest bond (to Np)", "isotope": "35Cl", "quadrupole_coupling_size_MHz": 12.7, "highest_NQR_line_MHz": 6.52}}}, "structure": {"cell": {"a": 6.606, "b": 8.288, "c": 7.021, "beta": 92.52}, "sites": [["Cd", "1a", 0, 0, 0], ["In", "2l", 0.5, 0.2345, 0.5], ["Np", "1b", 0, 0.5, 0], ["Cl", "2m", 0.2031, 0, 0.2989], ["Cl", "2n", 0.2132, 0.5, 0.3204], ["Cl", "4o", 0.2295, 0.2665, 0.8708]], "relaxed_in": "r²SCAN+U (U = 1 eV on Np)", "starting_structure": "a calculated one from the Alexandria database"}, "ground_state": {"method": "r²SCAN+U", "program": "dft", "energy_above_hull_meV_per_atom": 142, "magnetic_order": "antiferromagnetic", "kind_of_order_is_decided_in_this_method": false}, "notes_on_the_results": {"notes": ["In 10²¹ V/m², Vzz comes out as +10.3 (asymmetry 0.01) at Np. That isn't given as a value, since the f shell may be partly filled, and this calculation can't be relied on for which of its orbitals are filled.", "By Löwdin's projections, Cl1's p orbital along the axis of Vzz holds 1.73 electrons, and the two across it 1.92 each on average; Cl2's p orbital along the axis of Vzz holds 1.69 electrons, and the two across it 1.83 each on average; Cl3's p orbital along the axis of Vzz holds 1.88 electrons, and the two across it 1.78 each on average. These counts move charge from anions to cations, so they compare only between sites with like neighbours, and to about 0.03 electron. In our tests an imbalance of under 0.2 electron followed the gradient poorly.", "Where the asymmetry is near 1, Vzz's sign and axis say little.", "The remaining notes are on the crystal's structure and ground state.", "The magnetic order is undecided, since the lowest states are too close to rank with confidence.", "The electrons with a U may settle in several states, and this is the lowest that a search found in this cell."]}, "run_times": {"this_property": ["r²SCAN+U single point with electric field gradients (24 atoms, 48 k-points, spin-polarised): 62 s on 16 vCPUs (Intel Xeon).", "r²SCAN+U single point (24 atoms, 48 k-points, spin-polarised): 57 s on 16 vCPUs (Intel Xeon).", "Together these used 32 vCPU-minutes."]}}